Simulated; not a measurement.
{"material": "AlN with Er on 50% of the cation sites, stress-free", "wanted": "its permittivity, stiffness and piezoelectric constants", "series": ["AlN with 24 X on cation sites, in a cell of 48 formula units, stress-free: the element X changes", "AlN with n Er on cation sites, in a cell of 48 formula units, stress-free: the number n changes"], "method": "Plane-wave PAW DFT in our DFT code, at 0 K, in a neutral periodic cell of 48 formula units, Al24Er24N48, with a smooth cutoff centred at 570 eV (510 in HSE06). Structures were searched with the learned potential PET-MAD, and relaxed on the forces of r²SCAN+rVV10. The cations are in one fixed quasi-random arrangement. The cell's a and c are relaxed, and it keeps its hexagonal shape. The 4f shell of Er is held in the core. Values in r²SCAN, PBEsol, LDA and HSE06 are each relaxed again in that functional, on its own lattice. Gaps are between the last filled and the first empty level on four k-points that include Γ, after a search for lower electronic states. Optical permittivities and Born charges are by perturbation theory, on k-points that our DFT code refines. The ions' harmonic response, the stiffness and the Berry phases are by finite differences on the k-point (¼, ¼, ¼), and in HSE06 on those four points.", "definitions": "Permittivities are relative and at fixed strain, stiffnesses are at fixed field, and piezoelectric constants are the proper ones. All are those of one domain, with no part from moving walls, hopping defects or a change of phase. Axis 3 is c, from a cation to the anion that it bonds along c, and the tensors are averaged about it. d33f = e33/C33 and e31f = e31 − e33·C13/C33 are a clamped film's, kt² = e33²/(e33² + ε₀·ε33·C33), and the sound speed is the longitudinal one at open circuit. The effective polar frequency is that at which one vibration with all the Born charges' strength would give the ions' part of the permittivity. The shifts are means along axis 3, for a field or a strain along it, and linearity is tested only there. Coordinations are Hoppe's effective ones.", "known_errors": ["Mean errors of r²SCAN+rVV10 against measurements at room temperature, with marks that were set beforehand: undoped wurtzites' stiffness, 5% on 15 values (mark 10%); undoped wurtzites' piezoelectric constants, 17% on 6 values (mark 20%); undoped wurtzites' static permittivity, 8% on 5 values (mark 15%); AlScN's stiffness, 5% on 14 values (mark 10%) and 8% on 6 changes with doping (mark 50%); AlScN's piezoelectric constants e, 10% on 11 values (mark 20%) and 22% on 2 changes with doping (mark 50%); AlScN's piezoelectric constants d, 13% on 7 values (mark 30%); d33 in wurtzite alloys other than AlScN, 57% on 4 values (mark 30%), which misses; their gain in d33, 37% on 6 changes with doping (mark 50%); AlN alloys' coupling, 36% on 7 values (mark 30%) and 65% on 2 changes with doping (mark 50%), which misses; AlN alloys' sound speed, 6% on 5 values (mark 7%) and 20% on 3 changes with doping (mark 50%); AlN alloys' static permittivity, 19% on 8 values (mark 20%); wurtzites' optical permittivity, 12% on 11 values (mark 10%) and 37% on 5 changes with doping (mark 50%), which misses.", "For AlN and its alloys alone, the sizes were off by these amounts: static permittivity −35 to +15% (9 values); constants e −13 to +24% (14 values); constants d −22 to +28% (9 values); coupling −4 to +94% (7 values); stiffness −16 to +14% (19 values); optical permittivity −6 to −3% (3 values).", "Most alloys' measured values are films' or resonators', and laboratories differ by up to about half, so that error may not all be the method's. Strained films, GaN's piezoelectric constants and hosts other than AlN, GaN and ZnO weren't checked against measurements.", "Against denser k-meshes, in three alloys, the semilocal permittivities, stiffnesses and e33 moved by 0.2% at most, and the shears' e by under 2%.", "In 8 polar cells VASP, along our DFT code's patterns of shifts, differed on average by 12.6% in the ions' part of ε33, 1.2% in e33 and 0.3% in C33.", "In 12 nitride alloys, the standard deviation between two or three quasi-random arrangements was 0 to 8% in e33, 1 to 12% in d33f and 0 to 5% in ε33."], "phases": {"wurtzite": {"static_permittivity_33": {"r²SCAN+rVV10": 14.88, "r²SCAN": 14.82, "PBEsol": 15.72, "LDA": 15.47, "HSE06": 14.9}, "static_permittivity_11": {"r²SCAN+rVV10": 10.65, "r²SCAN": 10.67, "PBEsol": 11.24, "LDA": 11.1, "HSE06": 10.5}, "optical_permittivity_33": {"r²SCAN+rVV10": 5.62, "r²SCAN": 5.58, "PBEsol": 6.2, "LDA": 6.16, "HSE06": 5.31}, "optical_permittivity_11": {"r²SCAN+rVV10": 5.44, "r²SCAN": 5.4, "PBEsol": 5.94, "LDA": 5.94, "HSE06": 5.12}, "e33_C_per_m2": {"r²SCAN+rVV10": 2.64, "r²SCAN": 2.53, "PBEsol": 2.74, "LDA": 2.86, "HSE06": 2.61}, "e31_C_per_m2": {"r²SCAN+rVV10": -0.73, "r²SCAN": -0.7, "PBEsol": -0.7, "LDA": -0.71, "HSE06": -0.73}, "e15_C_per_m2": {"r²SCAN+rVV10": -0.24, "r²SCAN": -0.23, "PBEsol": -0.22, "LDA": -0.23, "HSE06": -0.22}, "d33_pm_per_V": {"r²SCAN+rVV10": 34.2, "r²SCAN": 31.9, "PBEsol": 41.3, "LDA": 42.0, "HSE06": 34.0}, "d31_pm_per_V": {"r²SCAN+rVV10": -13.9, "r²SCAN": -12.9, "PBEsol": -16.5, "LDA": -16.8, "HSE06": -13.8}, "d15_pm_per_V": {"r²SCAN+rVV10": -3.0, "r²SCAN": -2.9, "PBEsol": -2.9, "LDA": -2.9, "HSE06": -2.8}, "d33f_pm_per_V": {"r²SCAN+rVV10": 15.07, "r²SCAN": 14.38, "PBEsol": 17.12, "LDA": 17.02, "HSE06": 15.1}, "e31f_C_per_m2": {"r²SCAN+rVV10": -2.55, "r²SCAN": -2.41, "PBEsol": -2.71, "LDA": -2.84, "HSE06": -2.52}, "thickness_coupling_kt2_percent": {"r²SCAN+rVV10": 23.2, "r²SCAN": 21.7, "PBEsol": 25.2, "LDA": 26.2, "HSE06": 23.0}, "C33_GPa": {"r²SCAN+rVV10": 175, "r²SCAN": 176, "PBEsol": 160, "LDA": 168, "HSE06": 173}, "C11_GPa": {"r²SCAN+rVV10": 219, "r²SCAN": 219, "PBEsol": 209, "LDA": 218, "HSE06": 218}, "C12_GPa": {"r²SCAN+rVV10": 133, "r²SCAN": 128, "PBEsol": 129, "LDA": 137, "HSE06": 127}, "C13_GPa": {"r²SCAN+rVV10": 121, "r²SCAN": 119, "PBEsol": 118, "LDA": 125, "HSE06": 118}, "C44_GPa": {"r²SCAN+rVV10": 80, "r²SCAN": 80, "PBEsol": 77, "LDA": 80, "HSE06": 81}, "sound_speed_along_c_km_per_s": {"r²SCAN+rVV10": 5.78, "r²SCAN": 5.75, "PBEsol": 5.59, "LDA": 5.68, "HSE06": 5.75}, "gap_eV": {"r²SCAN+rVV10": 2.82, "r²SCAN": 2.88, "PBEsol": 2.43, "LDA": 2.41, "HSE06": 3.52}, "lattice_constants_A": {"r²SCAN+rVV10": [3.486, 5.128], "r²SCAN": [3.489, 5.156], "PBEsol": [3.488, 5.107], "LDA": [3.461, 5.052], "HSE06": [3.496, 5.143]}, "what_explains_them_in_r²SCAN+rVV10": {"c_over_a": 1.471, "mean_u": 0.4067, "least_and_most_buckling_of_a_column_A": [0.2, 0.69], "volume_per_cation_site_A3": 26.98, "density_g_per_cm3": 6.841, "by_element": {"Al": {"coordination": 3.9, "bond_A": 1.922, "bader_charge_e": 2.48, "born_charge_11_33_e": [2.67, 2.76], "shift_against_N_pm_per_MV_per_cm": 0.33, "shift_against_N_pm_per_percent_of_strain": 1.11}, "Er": {"coordination": 4.1, "bond_A": 2.236, "bader_charge_e": 1.89, "born_charge_11_33_e": [3.0, 3.31], "shift_against_N_pm_per_MV_per_cm": 0.55, "shift_against_N_pm_per_percent_of_strain": 2.27}, "N": {"coordination": 3.4, "bond_A": 2.018, "bader_charge_e": -2.19, "born_charge_11_33_e": [-2.83, -3.04]}}, "largest_shear_stress_that_the_held_shape_leaves_GPa": 0.7, "effective_polar_frequency_11_33_per_cm": [507, 406], "ions'_part_of_the_permittivity_33": {"linear": 9.26, "between fields of ±1 MV/cm": 9.25}, "with_the_ions_clamped": {"e33_C_per_m2": -0.45, "C33_GPa": 326}, "ions'_part_of_e33_C_per_m2": {"linear": 3.09, "between strains of ±0.5%": 3.09}}}}, "changes": {"from": "AlN, stress-free", "the wurtzite phase's static permittivity along c": {"r²SCAN+rVV10": 5.73, "r²SCAN": 5.65, "PBEsol": 5.93, "LDA": 5.94, "HSE06": 5.75, "methods_agree_on_the_sign": "yes"}, "the wurtzite phase's e33, in C/m²": {"r²SCAN+rVV10": 1.13, "r²SCAN": 1.07, "PBEsol": 1.15, "LDA": 1.22, "HSE06": 1.08, "methods_agree_on_the_sign": "yes"}, "the wurtzite phase's d33 with its plane clamped, in pm/V": {"r²SCAN+rVV10": 11.15, "r²SCAN": 10.57, "PBEsol": 12.64, "LDA": 12.59, "HSE06": 11.08, "methods_agree_on_the_sign": "yes"}, "the wurtzite phase's thickness coupling kt², in %": {"r²SCAN+rVV10": 16.4, "r²SCAN": 15.3, "PBEsol": 17.6, "LDA": 18.3, "HSE06": 15.9, "methods_agree_on_the_sign": "yes"}, "the wurtzite phase's C33, in GPa": {"r²SCAN+rVV10": -209, "r²SCAN": -208, "PBEsol": -194, "LDA": -203, "HSE06": -208, "methods_agree_on_the_sign": "yes"}}, "r²SCAN+rVV10_structure_of_the_wurtzite_phase": {"cell_A": [[10.457, 0.0, 0.0], [0.0, 12.074, 0.0], [0.0, 0.0, 10.256]], "fractional_positions": {"Al": "0.9945 0.0087 0.9994; 0.1635 0.2401 0.9967; 0.9959 0.0252 0.5061; 0.1394 0.2587 0.5119; 0.9914 0.1778 0.7569; 0.1493 0.4063 0.7589; 0.9881 0.6625 0.2674; 0.9872 0.4833 0.5202; 0.9925 0.6547 0.7467; 0.3395 0.1836 0.2670; 0.5042 0.4108 0.2658; 0.5194 0.2542 0.5083; 0.5223 0.9248 0.2638; 0.5133 0.9287 0.7506; 0.8318 0.2515 0.9890; 0.6762 0.0148 0.5091; 0.8343 0.2507 0.5197; 0.6768 0.1692 0.7481; 0.8268 0.4102 0.7501; 0.6647 0.4896 0.9991; 0.8338 0.9160 0.2740; 0.6809 0.4891 0.5129; 0.8315 0.6950 0.5158; 0.6840 0.6538 0.7625", "Er": "0.9939 0.1658 0.2395; 0.1523 0.4085 0.2391; 0.9826 0.4929 0.9787; 0.1532 0.7526 0.0056; 0.1565 0.9300 0.2407; 0.1410 0.7550 0.4895; 0.1613 0.9287 0.7503; 0.3450 0.0155 0.0094; 0.5060 0.2556 0.9940; 0.3451 0.0113 0.4789; 0.3290 0.1758 0.7240; 0.5088 0.4210 0.7321; 0.3311 0.4887 0.9987; 0.5090 0.7530 0.9798; 0.3369 0.6696 0.2575; 0.3230 0.4799 0.4896; 0.5250 0.7553 0.5097; 0.3236 0.6654 0.7354; 0.6920 0.0014 0.9883; 0.6649 0.1619 0.2534; 0.8225 0.4185 0.2564; 0.8440 0.7567 0.0013; 0.6710 0.6643 0.2397; 0.8408 0.9131 0.7087", "N": "0.9681 0.9938 0.1844; 0.1853 0.2297 0.1843; 0.9899 0.1784 0.4567; 0.1287 0.4057 0.4528; 0.0025 0.0343 0.6883; 0.1346 0.2611 0.6949; 0.9969 0.1695 0.9506; 0.1552 0.3914 0.9497; 0.9857 0.5210 0.1918; 0.1440 0.7439 0.2357; 0.9795 0.6342 0.4540; 0.1445 0.9411 0.4575; 0.9927 0.4911 0.7129; 0.1355 0.7476 0.7076; 0.9975 0.6636 0.9257; 0.1571 0.9373 0.9780; 0.3661 0.0212 0.2365; 0.4877 0.2606 0.2149; 0.3315 0.2032 0.4635; 0.5294 0.4084 0.4608; 0.3545 0.9906 0.6997; 0.5254 0.2439 0.6945; 0.3200 0.1829 0.9364; 0.5136 0.4271 0.9407; 0.3447 0.4856 0.2363; 0.5027 0.7747 0.2104; 0.3348 0.6694 0.4817; 0.5365 0.9311 0.4479; 0.3038 0.4821 0.7124; 0.5321 0.7528 0.7285; 0.3274 0.6660 0.9608; 0.5111 0.9279 0.9316; 0.6794 0.9812 0.2060; 0.8274 0.2547 0.1728; 0.6759 0.1727 0.4677; 0.8320 0.4059 0.4756; 0.6609 0.0136 0.6976; 0.8328 0.2518 0.7049; 0.6861 0.1743 0.9347; 0.8058 0.4016 0.9366; 0.6412 0.4869 0.1847; 0.8524 0.7609 0.2236; 0.6821 0.6382 0.4520; 0.8390 0.9447 0.4628; 0.6912 0.5065 0.6948; 0.8347 0.7211 0.6929; 0.6824 0.6428 0.9518; 0.8679 0.9228 0.9216"}}, "run_times": ["one phase's search with PET-MAD, and its r²SCAN+rVV10 relaxations in our DFT code (96 atoms): 288 s on 4 vCPUs (AMD EPYC).", "one phase's search with PET-MAD, and its r²SCAN+rVV10 relaxations in our DFT code (96 atoms): 261 s on 8 vCPUs (AMD EPYC).", "r²SCAN+rVV10 relaxations and responses to fields and strains, for 1 phase, in our DFT code (96 atoms): 1,347 s on 8 vCPUs (AMD EPYC).", "the phases relaxed again in r²SCAN, in our DFT code, with steps from PET-MAD (96 atoms): 66 s on 4 vCPUs (AMD EPYC).", "r²SCAN relaxations and responses to fields and strains, for 1 phase, in our DFT code (96 atoms): 836 s on 8 vCPUs (AMD EPYC).", "the phases relaxed again in PBEsol, in our DFT code, with steps from PET-MAD (96 atoms): 62 s on 4 vCPUs (AMD EPYC).", "PBEsol relaxations and responses to fields and strains, for 1 phase, in our DFT code (96 atoms): 673 s on 8 vCPUs (AMD EPYC).", "the phases relaxed again in LDA, in our DFT code, with steps from PET-MAD (96 atoms): 71 s on 4 vCPUs (AMD EPYC).", "LDA relaxations and responses to fields and strains, for 1 phase, in our DFT code (96 atoms): 546 s on 8 vCPUs (AMD EPYC).", "HSE06 relaxations and responses to fields and strains, for 1 phase, in our DFT code (96 atoms): 188 s on one H200."]}